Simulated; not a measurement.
{"formula": "ZrZn2", "space_group": "Fd-3m", "property": "relaxed structure and ground state", "method": {"name": "BLYP", "program": "dft", "in_general": "The crystal is relaxed with density functional theory in a plane-wave PAW code, using BLYP, a GGA functional, with spin. DFT starts from a learned potential's guess (PET-MAD or PET-OMat) where that lies near the starting structure, and from the starting structure too where the guess goes far. A few collinear magnetic orders are tried wherever a moment survives, and the relaxation keeps the starting symmetry unless such an order lowers it. All this is at 0 K, for perfectly ordered crystals, without zero-point energy, spin–orbit coupling, a Hubbard U or long-range dispersion forces."}, "structure": {"origin_choice": 2, "cell": {"a": 7.518}, "sites": [["Zr", "8a", 0.125, 0.125, 0.125], ["Zn", "16d", 0.5, 0.5, 0.5]], "relaxed_in": "BLYP", "starting_structure": "a measured one from the Crystallography Open Database", "before_relaxation": {"space_group": "Fd-3m", "origin_choice": 2, "cell": {"a": 7.397}, "sites": [["Zr", "8a", 0.125, 0.125, 0.125], ["Zn", "16d", 0.5, 0.5, 0.5]]}}, "values": {"volume_Å3_per_atom": 17.71, "density_g_per_cm3": 6.94, "formation_energy_eV_per_atom": -0.228, "band_gap_eV": 0.0, "magnetic_order": "ferromagnetic", "net_spin_moment_μB_per_formula_unit": 0.77, "largest_atomic_spin_moment_μB": 0.5}, "measured": ["Measured at an unlisted temperature: a = 7.397 Å (Schreurs et al., Materials Research Bulletin 24, 1141, 1989; COD 1540924). The relaxed volume is 5.0% larger."], "notes_on_the_results": {"notes": ["Relaxed ZrZn₂: space group Fd-3m, 6 atoms in the primitive cell, 17.71 Å³ per atom, 6.94 g/cm³", "Neighbours: Zr has 12 Zn at 3.12 Å and 4 Zr at 3.26 Å. Zn has 6 Zn at 2.66 Å and 6 Zr at 3.12 Å [icosahedron].", "Formation energy: −0.228 eV per atom, from hcp Zr (space group P6_3/mmc) and hcp Zn (space group P6_3/mmc).", "Magnetism: ferromagnetic, with a net moment of 0.77 μB per formula unit (μ₀M = 0.170 T). The moments within atomic spheres, whose radii are about 0.4 of each atom's shortest bond and so grow with it, are Zr 0.50 μB.", "This is the lowest state found from seven collinear starts. On the structure relaxed from parallel spins, rougher runs with fewer k-points give the states these energies in meV per Zr, by the share of Zr–Zr pairs that are opposed: parallel, 0; 1/4 at 3.26 Å and 7/12 at 6.23 Å (0.3 μB on Zr), +18.0; 1/4 at 3.26 Å and 3/4 at 6.23 Å (0.3 μB on Zr), +21; half at 3.26 Å and half at 6.23 Å (0.2 μB on Zr), +30. With each relaxed and with the full k-points, the best other state lies 18.2 meV per Zr higher. The list leaves out the state without moments, which lies at +32.", "Band gap (BLYP): none, so it is a metal. The density of states at the Fermi level, averaged over about 0.1 eV, is 0.74 per eV per atom. Its spin polarisation is 52%, in favour of the minority spin."]}, "run_times": {"this_calculation": ["BLYP single point, 9 runs: from 3 s (6 atoms, 7×7×7 k-mesh, light settings) to 12 s (12 atoms, 216 k-points, spin-polarised, light settings) on 4 vCPUs (AMD EPYC), summing to 57 s.", "BLYP single point, 2 runs (spin-polarised): 9 s (24 atoms, 108 k-points, light settings) and 13 s (12 atoms, 512 k-points) on 16 vCPUs.", "BLYP relaxation (6 atoms, 7×7×7 k-mesh, spin-polarised, 5 steps): 7 s on 4 vCPUs (AMD EPYC).", "BLYP relaxation (12 atoms, 512 k-points, spin-polarised, 4 steps): 10 s on 16 vCPUs (Intel Xeon).", "BLYP single point (6 atoms, 7×7×7 k-mesh, spin-polarised, light settings): 7 s on 4 vCPUs (AMD EPYC).", "BLYP single point with band energies (6 atoms, 1,024 k-points, bands at 83 k-points, spin-polarised): 9 s on 4 vCPUs (AMD EPYC).", "Together these used 14 vCPU-minutes."]}}